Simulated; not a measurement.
{"formula": "V5SiB2", "space_group": "I4/mcm", "property": "surface energy and work function", "of": {"face": "(0 0 1)", "terminations": ["Si, with 2 V at 1.21 Å beneath it as cut", "2 V, with VB2 at 1.47 Å beneath it as cut"]}, "method": {"name": "r²SCAN on a slab", "program": "dft", "known_error": "In our r²SCAN tests, work functions were 0.2 eV too low on average and up to 0.7 (37 faces of 16 crystals), and five elements' mean surface energies within 21% of measurement; compounds' are untested."}, "notes": ["The surface stress is rough: in our test on one face of a metal, it went from 0.8 to 1.9 N/m with the mesh and the thickness.", "The cut breaks 36.2 V–V (2.75 to 3.10 Å) and 30.2 V–Si (2.45 to 2.67 Å) bonds per nm², for the two new faces together.", "The slab's two sides differ, so its energy and stress are their means, and any pair of numbers is in the order of the terminations.", "The slab is bare and stoichiometric. A learned potential (PET-OMat) chose its cut and starting positions, from which r²SCAN relaxed it, with its middle held. A reconstruction may have been missed, and no other thickness was tried."], "structure": {"cell": {"a": 5.754, "c": 10.697}, "sites": [["V", "4c", 0, 0, 0], ["V", "16l", 0.1696, 0.6696, 0.1372], ["Si", "4a", 0, 0, 0.25], ["B", "8h", 0.3847, 0.8847, 0]], "relaxed_in": "r²SCAN", "starting_structure": "a measured one from the Crystallography Open Database", "slab": {"atoms": 32, "thickness_A": 10.7, "surface_cell": {"a": 5.75, "b": 5.75, "gamma": 90.0}}}, "values": {"mean_surface_energy_J_per_m2": 3.18, "work_function_eV": [5.03, 4.24], "mean_tensile_surface_stress_averaged_over_directions_N_per_m": 2.6, "outer_atoms_move_out_from_slab_middle_A": [{"Si": -0.04}, {"V": -0.05}]}, "ground_state": {"method": "r²SCAN", "program": "dft", "energy_above_hull_meV_per_atom": 0, "magnetic_order": "none"}, "notes_on_the_results": {"notes": ["Another cut of this face gives 3.03 J/m²."]}, "run_times": {"this_property": ["The learned potential PET-OMat, first guess at the structure, which DFT may not use (16 atoms): 14 s on 4 vCPUs (Intel Xeon).", "The learned potential PET-OMat, screening and relaxations of candidate slabs, 3 runs (at most 112 atoms): from 79 s (1 face) to 2.6 min (13 faces) on 16 vCPUs (AMD EPYC), summing to 5.4 min.", "r²SCAN relaxation in a fixed cell (32 atoms, 49 k-points, cell with vacuum, 5 steps): 35 s on 16 vCPUs (AMD EPYC).", "r²SCAN relaxation in a fixed cell (32 atoms, 49 k-points, cell with vacuum, 4 steps): 57 s on 4 vCPUs (Intel Xeon 6975P-C).", "r²SCAN single point, 3 runs: from 53 s (32 atoms, 100 k-points, cell with vacuum) to 81 s (16 atoms, 1,300 k-points) on 4 vCPUs, summing to 3.5 min.", "r²SCAN relaxation in a fixed cell, 5 runs (cell with vacuum): from 45 s (48 atoms, 36 k-points, 5 steps) to 6.2 min (96 atoms, 21 k-points, 8 steps) on 16 vCPUs, summing to 14 min.", "r²SCAN single point, 10 runs: from 23 s (16 atoms, 1,296 k-points) to 8.7 min (96 atoms, 50 k-points, cell with vacuum) on 16 vCPUs, summing to 21 min.", "Together these used 11 vCPU-hours.", "These runs were for 7 cuts of its faces together."]}}